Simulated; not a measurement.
{"formula": "Y2Rh2Al3", "space_group": "C2/m", "property": "electric field gradients and quadrupole couplings", "method": {"name": "r²SCAN", "program": "dft", "known_error": "In our tests on 74 crystals, 83 quadrupole couplings of various elements lay typically 10% from the measured ones, and within 25% four times in five, though small ones can be far off."}, "notes": ["The gradients are for atoms at rest. Vzz is the tensor's principal value of largest size. A coupling is the size of eQVzz/h, for the isotope's tabulated quadrupole moment Q (Stone, IAEA, INDC(NDS)-0833, 2021). A site's number counts its element's sites in the structure's order."], "caution": "Some of these results are doubtful; see the notes after them.", "structure": {"cell": {"a": 10.157, "b": 4.115, "c": 7.049, "beta": 115.26}, "sites": [["Y", "4i", 0.3571, 0, 0.2277], ["Rh", "4i", 0.3675, 0, 0.7934], ["Al", "2a", 0, 0, 0], ["Al", "4i", 0.1426, 0, 0.4399]], "relaxed_in": "r²SCAN", "starting_structure": "a calculated one from the Alexandria database"}, "values": {"sites": {"Y": {"Vzz_1e21_V_per_m2": -8.9, "asymmetry": 0.29}, "Rh": {"Vzz_1e21_V_per_m2": 8.01, "asymmetry": 0.67}, "Al1": {"Vzz_1e21_V_per_m2": 4.01, "asymmetry": 0.77, "Vzz_axis": "at 86° to its shortest bond (to Rh)", "isotope": "27Al", "quadrupole_coupling_size_MHz": 14.2, "highest_NQR_line_MHz": 3.9}, "Al2": {"Vzz_1e21_V_per_m2": 2.02, "asymmetry": 0.72, "Vzz_axis": "at 69° to its shortest bond (to Rh)", "isotope": "27Al", "quadrupole_coupling_size_MHz": 7.15, "highest_NQR_line_MHz": 1.98}}}, "ground_state": {"method": "r²SCAN", "program": "dft", "energy_above_hull_meV_per_atom": 21, "magnetic_order": "none"}, "notes_on_the_results": {"notes": ["By Löwdin's projections, Al1's p orbital along the axis of Vzz holds 0.70 electrons, and the two across it 0.82 each on average; Al2's p orbital along the axis of Vzz holds 0.74 electrons, and the two across it 0.78 each on average. These counts move charge from anions to cations, so they compare only between sites with like neighbours, and to about 0.03 electron. In our tests an imbalance of under 0.2 electron followed the gradient poorly.", "At Y and Rh, a coarser mesh of k-points may change the gradient by up to a quarter, or by 0.04 × 10²¹ V/m² where it is small."]}, "run_times": {"this_property": ["r²SCAN single point with electric field gradients, 2 runs (7 atoms): 13 s (1,470 k-points) and 24 s (2,916 k-points) on 16 vCPUs (AMD EPYC).", "r²SCAN single point (7 atoms, 720 k-points): 9 s on 16 vCPUs (AMD EPYC).", "Together these used 12 vCPU-minutes."]}}